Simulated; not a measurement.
{"formula": "CsMgInAs2", "space_group": "C2/m", "property": "electric field gradients and quadrupole couplings", "method": {"name": "r²SCAN+rVV10", "program": "dft", "known_error": "In our tests on 74 crystals, 83 quadrupole couplings of various elements lay typically 10% from the measured ones, and within 25% four times in five, though small ones can be far off."}, "notes": ["The gradients are for atoms at rest. Vzz is the tensor's principal value of largest size. A coupling is the size of eQVzz/h, for the isotope's tabulated quadrupole moment Q (Stone, IAEA, INDC(NDS)-0833, 2021). A site's number counts its element's sites in the structure's order.", "Spin–orbit coupling is left out, which can move the gradients at and beside In. In our tests it moved some heavy elements' by next to nothing, and Bi's in Bi₂Se₃ by over half."], "caution": "Some of these results are doubtful; see the notes after them.", "structure": {"cell": {"a": 14.066, "b": 4.417, "c": 10.387, "beta": 98.34}, "sites": [["Cs", "4i", 0.1503, 0, 0.1548], ["Mg", "4i", 0.1816, 0, 0.5661], ["In", "4i", 0.4484, 0, 0.3238], ["As", "4i", 0.1232, 0, 0.7991], ["As", "4i", 0.3707, 0, 0.5612]], "relaxed_in": "r²SCAN+rVV10", "starting_structure": "a calculated one from the Alexandria database"}, "values": {"sites": {"Cs": {"Vzz_1e21_V_per_m2": 7.58, "asymmetry": 0.75, "isotope": "133Cs", "quadrupole_coupling_size_MHz": 0.629, "highest_NQR_line_MHz": 0.127}, "Mg": {"Vzz_1e21_V_per_m2": 0.93, "asymmetry": 0.39, "isotope": "25Mg", "quadrupole_coupling_size_MHz": 4.47, "highest_NQR_line_MHz": 1.3}, "In": {"Vzz_1e21_V_per_m2": 9.77, "asymmetry": 0.57, "isotope": "115In", "quadrupole_coupling_size_MHz": 182, "highest_NQR_line_MHz": 29.6}, "As1": {"Vzz_1e21_V_per_m2": -14.1, "asymmetry": 0.98, "isotope": "75As", "quadrupole_coupling_size_MHz": 106, "highest_NQR_line_MHz": 61.1}, "As2": {"Vzz_1e21_V_per_m2": -11.0, "asymmetry": 0.5, "Vzz_axis": "along b", "isotope": "75As", "quadrupole_coupling_size_MHz": 82.5, "highest_NQR_line_MHz": 43.0}}}, "ground_state": {"method": "r²SCAN+rVV10", "program": "dft", "energy_above_hull_meV_per_atom": 0, "magnetic_order": "none"}, "notes_on_the_results": {"notes": ["By Löwdin's projections, As1's p orbital along the axis of Vzz holds 1.53 electrons, and the two across it 1.23 each on average; As2's p orbital along the axis of Vzz holds 1.62 electrons, and the two across it 1.38 each on average. These counts move charge from anions to cations, so they compare only between sites with like neighbours, and to about 0.03 electron. In our tests such counts followed large changes of a gradient, but not always those of about 10%.", "Where the asymmetry is near 1, Vzz's sign and axis say little.", "The remaining notes are on the crystal's structure and ground state.", "At its size, the gap in r²SCAN+rVV10 is typically 20 to 40% too narrow, by our tests, and can be under half the real one."]}, "run_times": {"this_property": ["r²SCAN+rVV10 single point with electric field gradients (10 atoms, 120 k-points): 16 s on 16 vCPUs (Intel Xeon).", "r²SCAN+rVV10 single point (10 atoms, 120 k-points): 19 s on 16 vCPUs (Intel Xeon).", "Together these used 9.3 vCPU-minutes."]}}